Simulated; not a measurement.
{"material": "amorphous Al₅₃La₂₄Zr₁₇Si₆ oxide", "family": "amorphous high-κ oxides", "design": {"base": "Al", "second": "La", "second_percent": 24, "third": "Si", "third_percent": 6, "fourth": "Zr", "fourth_percent": 17, "nitrogen": 0}, "nominal_atomic_percent": {"Al": 20.27, "La": 9.18, "O": 61.76, "Si": 2.29, "Zr": 6.5}, "method": "One cell of this glass, which learned potentials quenched from the melt and DFT then relaxed. One cell's values scatter about the glass's. Springs kept the hot anions from pairing. So fast a quench leaves more disorder than a real glass has, and the composition may really crystallise or unmix. VASP then calculated the cells in r²SCAN+rVV10 at one k-point, without spin. A cell counts as relaxed if no force is over 0.15 eV/Å. A learned potential proposes how the ions follow a strain or a field, and directions in which it slides are pinned. That can leave one cell's modulus a fifth too high. The moduli are Voigt's averages, an upper bound. Neighbours are counted within 1.32 times the cation's usual distance to its three nearest anions, and their means are over the cations. The mean bond length averages each kind of bond's median. The formation energy is from the elements' crystals and molecules, whose runs had their own cutoff and k-meshes, with no correction. The electrons' responses are plain r²SCAN's. The spectrum is of independent electrons on a finer mesh, with the empty bands raised by HSE06's shift. Tauc's line is fitted where α is 30,000 to 200,000 per cm, and no gap is given where it ends well below the cells' lowest transitions. The index is at 633 nm, from ε∞ in a finite field, with that spectrum's dispersion.", "check_against_measurements": {"summary": "Against measurements on dense films and bulk glasses of oxides and oxynitrides, this method's mean error, and its root-mean-square error in a change, were: density 1% low and 5% (45 cases); Young's modulus 18% low and 21% (29 cases); index 1% high and 3% (34 cases); dielectric constant κ 3% low and 37% (76 cases); Tauc gap 13% low and 23% (31 cases, and 1 with no value). Over amorphous materials of all sorts, they were 1% high and 2% for 50 bond lengths, and 1% high and 13% for 53 coordination numbers. No formation energy or thermal conductivity was compared.", "properties": {"density": {"bar": "met", "least_change_taken_as_resolved": "12%"}, "Young's modulus": {"bar": "missed, with an error in a change of 21% (23% among films), against a bar of 11% and 64% for predicting no change", "least_change_taken_as_resolved": "26%"}, "refractive index": {"bar": "missed, with an error in a change of 4.1% among films, against a bar of 3.5% and 19% for predicting no change", "least_change_taken_as_resolved": "7%"}, "dielectric constant κ": {"bar": "missed, with an error in a change of 37% (45% among films), against a bar of 15% and 90% for predicting no change", "least_change_taken_as_resolved": "57%"}, "Tauc gap": {"bar": "missed, with an error in a change of 23%, against a bar of 9% and 39% for predicting no change", "least_change_taken_as_resolved": "26%"}, "mean bond length": {"bar": "missed, with an error in a change of 2.7% among films, against a bar of 2% and 22% for predicting no change", "least_change_taken_as_resolved": "4%"}, "mean coordination number": {"bar": "missed, with an error in a change of 13% (15% among films), against a bar of 10% and 69% for predicting no change", "least_change_taken_as_resolved": "17%"}}}, "atoms_in_the_cell": {"Al": 20, "La": 10, "O": 61, "Si": 2, "Zr": 6}, "density_g_per_cm3": 4.523, "youngs_modulus_gpa": 116.176, "mean_coordination": 5.5, "mean_bond_length_angstrom": 2.099, "formation_energy_ev_per_atom": -3.435, "static_dielectric_constant": 14.219, "refractive_index": 1.865, "tauc_gap_ev": 5.494, "bulk_modulus_gpa": 98.015, "shear_modulus_gpa": 44.599, "electronic_dielectric_constant": 3.399, "hse06_gap_between_levels_at_gamma_ev": 5.262, "failures": [], "structure_from_the_learned_potential": {"cubic_cell_side_angstrom": 10.914, "positions_angstrom": {"Al": [[10.36, 10.436, 3.546], [6.597, 2.517, 1.632], [2.657, 9.328, 3.993], [5.205, 6.032, 5.808], [3.148, 2.478, 6.752], [5.805, 3.395, 7.308], [10.056, 7.333, 6.922], [4.681, 2.564, 10.244], [9.681, 7.552, 1.944], [0.363, 4.757, 2.274], [3.225, 0.045, 9.087], [4.487, 9.052, 6.738], [4.866, 4.998, 1.039], [5.319, 9.045, 9.861], [3.842, 6.522, 3.653], [10.901, 2.305, 1.604], [9.287, 3.258, 10.001], [8.187, 4.689, 5.827], [7.716, 10.21, 1.704], [7.483, 9.337, 7.234]], "La": [[3.231, 6.041, 8.416], [6.927, 6.168, 9.313], [2.603, 7.828, 0.524], [1.72, 3.263, 10.011], [5.54, 0.49, 4.871], [1.017, 0.177, 6.357], [0.408, 4.24, 6.478], [3.328, 3.201, 3.524], [7.226, 0.866, 9.766], [7.376, 7.907, 4.316]], "O": [[5.358, 5.092, 7.48], [7.823, 2.934, 0.327], [7.509, 1.04, 2.275], [4.183, 4.247, 10.474], [1.712, 5.766, 10.362], [2.525, 3.792, 7.763], [10.813, 8.998, 7.742], [4.244, 1.016, 3.04], [1.453, 3.374, 1.802], [3.271, 1.556, 10.062], [9.312, 3.407, 5.166], [0.398, 7.773, 2.603], [8.582, 6.478, 2.84], [5.193, 7.334, 4.308], [10.598, 2.36, 10.85], [3.474, 9.825, 5.48], [8.756, 10.461, 0.158], [6.302, 9.814, 0.358], [0.623, 6.362, 7.832], [0.02, 7.535, 5.296], [9.743, 0.46, 4.945], [7.504, 3.51, 6.954], [8.783, 4.993, 10.295], [10.687, 4.106, 8.984], [10.756, 1.979, 7.059], [3.824, 9.879, 10.711], [4.42, 7.327, 6.832], [3.366, 9.287, 2.381], [4.873, 7.328, 10.024], [8.542, 8.274, 6.388], [3.743, 6.058, 1.948], [2.42, 7.527, 4.117], [2.995, 0.922, 7.489], [7.482, 3.572, 2.848], [4.785, 2.608, 6.085], [9.165, 7.132, 8.731], [1.086, 10.088, 4.072], [7.077, 8.802, 8.942], [8.059, 0.022, 7.594], [3.921, 5.169, 4.802], [2.068, 2.427, 5.348], [8.697, 2.206, 8.773], [6.503, 5.581, 0.724], [6.287, 9.812, 2.877], [4.603, 9.887, 8.361], [5.65, 2.486, 8.802], [7.444, 1.571, 5.103], [9.442, 5.664, 6.48], [2.421, 8.179, 8.906], [9.114, 9.33, 2.703], [0.91, 5.44, 3.784], [10.382, 0.98, 2.534], [10.445, 5.821, 1.144], [6.124, 9.443, 6.13], [1.473, 10.534, 9.06], [9.936, 3.585, 2.411], [5.527, 1.52, 0.507], [6.895, 5.731, 5.337], [8.734, 7.723, 0.439], [5.085, 3.545, 1.999], [0.254, 8.392, 10.257]], "Si": [[0.826, 7.08, 4.024], [1.043, 8.986, 8.903]], "Zr": [[9.124, 8.894, 9.893], [8.286, 4.924, 1.492], [8.775, 2.098, 3.651], [8.796, 1.763, 6.765], [4.756, 10.57, 1.596], [10.658, 5.993, 9.682]]}}, "structure_relaxed_by_dft": {"cubic_cell_side_angstrom": 10.88, "positions_angstrom": {"Al": [[10.337, 10.368, 3.535], [6.569, 2.506, 1.632], [2.659, 9.271, 4.012], [5.219, 6.036, 5.796], [3.124, 2.464, 6.734], [5.78, 3.384, 7.278], [9.992, 7.287, 6.897], [4.665, 2.565, 10.213], [9.665, 7.541, 1.897], [0.363, 4.712, 2.28], [3.205, 0.061, 9.079], [4.472, 9.059, 6.778], [4.845, 5.001, 1.037], [5.295, 9.023, 9.853], [3.82, 6.51, 3.663], [10.867, 2.267, 1.59], [9.258, 3.277, 9.946], [8.157, 4.642, 5.761], [7.689, 10.16, 1.678], [7.451, 9.298, 7.23]], "La": [[3.192, 6.051, 8.336], [6.884, 6.184, 9.299], [2.6, 7.798, 0.529], [1.704, 3.283, 9.997], [5.466, 0.506, 4.886], [1.014, 0.167, 6.331], [0.392, 4.223, 6.46], [3.312, 3.218, 3.524], [7.218, 0.882, 9.77], [7.356, 7.899, 4.285]], "O": [[5.367, 5.084, 7.469], [7.779, 2.948, 0.316], [7.499, 1.027, 2.226], [4.187, 4.255, 10.429], [1.73, 5.79, 10.306], [2.51, 3.779, 7.738], [10.726, 9.001, 7.747], [4.197, 1.026, 3.035], [1.456, 3.339, 1.799], [3.244, 1.572, 10.043], [9.295, 3.357, 5.135], [0.418, 7.733, 2.573], [8.571, 6.472, 2.802], [5.163, 7.337, 4.312], [10.543, 2.361, 10.809], [3.443, 9.78, 5.506], [8.739, 10.393, 0.138], [6.276, 9.771, 0.366], [0.611, 6.367, 7.792], [10.856, 7.523, 5.271], [9.724, 0.415, 4.938], [7.457, 3.453, 6.857], [8.746, 4.998, 10.266], [10.649, 4.127, 8.966], [10.724, 1.96, 7.047], [3.782, 9.858, 10.698], [4.512, 7.336, 6.861], [3.373, 9.218, 2.408], [4.797, 7.315, 10.035], [8.482, 8.233, 6.355], [3.703, 6.023, 1.968], [2.396, 7.485, 4.162], [2.986, 0.908, 7.465], [7.457, 3.544, 2.856], [4.752, 2.608, 6.054], [9.128, 7.11, 8.66], [1.092, 10.027, 4.062], [7.021, 8.737, 8.922], [8.17, 10.816, 7.692], [3.901, 5.17, 4.828], [2.052, 2.408, 5.325], [8.629, 2.25, 8.721], [6.48, 5.597, 0.746], [6.267, 9.788, 2.878], [4.626, 9.922, 8.38], [5.619, 2.459, 8.758], [7.429, 1.467, 5.091], [9.392, 5.62, 6.445], [2.466, 8.24, 8.695], [9.09, 9.286, 2.666], [0.883, 5.405, 3.799], [10.359, 0.947, 2.533], [10.443, 5.767, 1.13], [6.099, 9.48, 6.146], [1.446, 10.534, 9.056], [9.906, 3.544, 2.401], [5.497, 1.51, 0.507], [6.881, 5.706, 5.28], [8.83, 7.688, 0.341], [5.071, 3.54, 1.987], [0.325, 8.341, 10.196]], "Si": [[0.803, 7.051, 4.016], [1.064, 8.981, 8.839]], "Zr": [[9.152, 8.92, 9.747], [8.262, 4.9, 1.495], [8.75, 2.044, 3.636], [8.773, 1.712, 6.751], [4.728, 10.534, 1.615], [10.603, 6.025, 9.691]]}}, "run_times": ["melt and quench on the learned potential PET-MAD-S 1.6 (with VASP's single points, to correct its pressure), 6 runs (97 to 102 atoms): 4,045 to 5,597 s each on 4 vCPUs (AMD EPYC).", "r²SCAN+rVV10 relaxation in VASP, 6 runs (97 to 102 atoms): 244 to 620 s each on 16 vCPUs (AMD EPYC, Intel Xeon).", "r²SCAN response to a field in VASP, 4 runs (97 to 102 atoms): 1,437 to 2,165 s each on 16 vCPUs (AMD EPYC, Intel Xeon).", "r²SCAN+rVV10 force constants in VASP, 4 runs (97 to 102 atoms): 767 to 1,115 s each on 16 vCPUs (AMD EPYC).", "r²SCAN+rVV10 elastic constants in VASP, 6 runs (97 to 102 atoms): 707 to 2,250 s each on 16 vCPUs (AMD EPYC, Intel Xeon).", "HSE06 levels in VASP, 4 runs (97 to 102 atoms): 121 to 238 s each on 16 vCPUs (AMD EPYC).", "r²SCAN optical spectrum in VASP, 4 runs (97 to 102 atoms): 516 to 1,656 s each on 16 vCPUs (AMD EPYC, Intel Xeon)."]}